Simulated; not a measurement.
{"formula": "KCeTe4", "space_group": "P4/nbm", "property": "orbital make-up of the electronic states", "method": {"name": "r²SCAN+rVV10, with Löwdin's projections of the states", "program": "our DFT code", "known_error": "In our tests on 61 crystals, our DFT code and VASP agreed within 0.05 eV on a centre and 1 point on a share nine times in ten, but another choice of orbitals often changes a share by 10 to 60% of itself, and typically moves a centre by 0.1 eV, or by 0.3 for an early metal's d and 0.7 for a metal's p."}, "notes": ["Our DFT code projects the states on free atoms' orbitals, made orthogonal by Löwdin's method, and our own script averages over energy, so counts and shares are approximate.", "A shell's centre is the mean energy of the middle 80% of its filled states, over all its element's atoms, and its marks are the means around their 10% and 90% points. Its count includes its share of the bonds, so a formally empty shell has one too.", "Energies are from the valence-band top, and states are counted down to −12 eV, or −17 for K 3p, Ce 5d, Te 5s and Te 5p. A shell may have gaps between its marks, so its centre is a mean and needn't be a level. Weight in a distant band can pull a mark far out, and the centre too.", "The shares of the highest filled and the lowest empty state are means over any states that are degenerate with them. Those within 0.3 eV can differ, since a flatter band nearby can outweigh that state.", "The rest of the states lies in shells that aren't named, such as most elements' outer s, or in no orbital, as between the atoms. Most metals' empty p shells aren't projected on, so their neighbours' counts and shares take in part of that weight.", "The d shell of Ce is wide enough to take in part of the neighbours' states, so its weight in the filled states can be too high.", "These states are calculated without spin–orbit coupling, which would split Ce 4f and Te 5p, and could mix or swap the make-up of the band edges.", "The remaining notes are on the crystal's structure and ground state.", "r²SCAN leaves the 4f electron of trivalent Ce at the Fermi level, which can make an insulator a metal. A partly filled 4f shell has several states in r²SCAN, and a calculation can end in one that is up to 0.1 eV per atom above the lowest.", "The ground state leaves out spin–orbit coupling, which may narrow or close its gap.", "Beside the open 4f shell of trivalent Ce, Eu or Yb, the gap in r²SCAN+rVV10 usually opens at the 4f levels, and was 4 to 8 times too narrow in our tests on five oxides.", "r²SCAN+rVV10 can choose the wrong magnetic order, or give one to a crystal that really has none."], "caution": "The crystal's structure or ground state is in some doubt; see the notes after the results.", "structure": {"origin_choice": 2, "cell": {"a": 6.948, "c": 8.696}, "sites": [["K", "2a", 0.25, 0.25, 0], ["Ce", "2b", 0.25, 0.25, 0.5], ["Te", "8m", 0.1079, 0.8921, 0.2801]], "relaxed_in": "r²SCAN+rVV10", "starting_structure": "a calculated one from the Open Quantum Materials Database"}, "values": {"filled_shells": {"K 3p": {"electrons_per_atom": 6.0, "centre_eV": -14.32, "lower_mark_eV": -14.4, "upper_mark_eV": -14.3}, "Ce 5d": {"electrons_per_atom": 2.0, "centre_eV": null, "lower_mark_eV": null, "upper_mark_eV": -1.0}, "Ce 4f": {"electrons_per_atom": 1.2, "centre_eV": -0.34, "lower_mark_eV": -1.6, "upper_mark_eV": -0.1}, "Te 5s": {"electrons_per_atom": 1.8, "centre_eV": -11.03, "lower_mark_eV": -12.4, "upper_mark_eV": -8.9}, "Te 5p": {"electrons_per_atom": 4.4, "centre_eV": -2.57, "lower_mark_eV": -4.7, "upper_mark_eV": -1.1}}, "shares_within_0.3_eV_of_the_valence_band_top_percent": {"Ce 4f": 82, "Te 5p": 13, "Ce 5d": 4, "the rest": 1}, "shares_within_0.3_eV_of_the_conduction_band_bottom_percent": {"Ce 4f": 81, "Te 5p": 12, "Ce 5d": 4, "Te 5s": 1, "the rest": 2}, "shares_of_the_highest_filled_state_percent": {"Ce 4f": 67, "Te 5p": 20, "Ce 5d": 13}, "shares_of_the_lowest_empty_state_percent": {"Ce 4f": 53, "Te 5p": 33, "Ce 5d": 7, "Te 5s": 3, "the rest": 3}, "other_spins_edge_below_the_valence_band_top_eV": 0.01, "other_spins_edge_above_the_conduction_band_bottom_eV": 0.12, "top_and_bottom_have_opposite_spins": false}, "ground_state": {"method": "r²SCAN+rVV10", "program": "our DFT code", "energy_above_hull_meV_per_atom": 8, "magnetic_order": "ferromagnetic", "kind_of_order_is_decided_in_this_method": false}, "notes_on_the_results": {"notes": ["Part of Ce 5d lies far down, among the s bands, which pull its lower mark down to −9.6 eV, and can pull its centre too, which comes out at −3.00 eV, so neither is given as a value.", "The highest energy at which K 3p holds most of the states is −14.27 eV, and the next band begins 1.40 eV above that.", "The remaining notes are on the crystal's structure and ground state.", "The magnetic order is undecided, since the lowest states are too close to rank with confidence."]}, "run_times": {"this_property": ["Our DFT code, r²SCAN+rVV10 single point with density of states (12 atoms, 100 k-points, 448-point k-mesh for the density of states, spin-polarised): 1.7 min on 16 vCPUs (Intel Xeon)."]}}